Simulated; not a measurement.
{"formula": "ZrRuAl2", "space_group": "P4/mmm", "property": "Mössbauer parameters", "of": {"nucleus": "99Ru"}, "method": {"name": "r²SCAN", "program": "dft", "known_error": "In our tests its isomer shifts missed 11 measured ones by 0.06 mm/s on average, of a range of 1.9."}, "notes": ["The parameters are for atoms at rest. Velocities are for the γ ray of 89.4 keV. The coupling is eQVzz, for the excited level's tabulated quadrupole moment Q of +231 mb (Stone, IAEA, INDC(NDS)-0833, 2021).", "The isomer shift is against Ru metal, from the density at the nucleus by a straight line that is fitted to the measured shifts of 11 sites. Four of those are complex ions, which we calculated in salts of our own choice. We haven't compared this nucleus's calculated couplings with measured ones."], "structure": {"cell": {"a": 3.054, "c": 6.945}, "sites": [["Zr", "1a", 0, 0, 0], ["Ru", "1b", 0, 0, 0.5], ["Al", "2h", 0.5, 0.5, 0.3026]], "relaxed_in": "r²SCAN", "starting_structure": "a calculated one from the Alexandria database"}, "values": {"sites": {"Ru": {"isomer_shift_mm_per_s": -0.42, "quadrupole_coupling_mm_per_s": 0.21, "Vzz_1e21_V_per_m2": 2.67, "asymmetry": 0, "Vzz_axis": "along c"}}}, "ground_state": {"method": "r²SCAN", "program": "dft", "energy_above_hull_meV_per_atom": 100, "magnetic_order": "none"}, "notes_on_the_results": {"notes": ["By Löwdin's projections, Ru's d orbitals hold 7.67 electrons, and dxy + dx²−y² − (dxz + dyz)/2 − dz² is −0.13, with z along the axis of Vzz. These counts move charge from anions to cations, so they compare only between sites with like neighbours, and to about 0.03 electron. A positive imbalance makes Vzz more positive, but uneven p orbitals, which aren't counted, often outweigh it."]}, "run_times": {"this_property": ["r²SCAN single point with electric field gradients (4 atoms, 14,872 k-points): 9 s on 16 vCPUs (AMD EPYC).", "r²SCAN single point with electric field gradients (4 atoms, 5,776 k-points): 11 s on 4 vCPUs (AMD EPYC).", "r²SCAN single point (4 atoms, 3,240 k-points): 11 s on 4 vCPUs (AMD EPYC).", "Together these used 3.9 vCPU-minutes."]}}